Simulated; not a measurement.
{"formula": "Sr2Rh2O7", "space_group": "Fd-3m", "property": "magnetocrystalline anisotropy and orbital moments", "method": {"name": "r²SCAN with spin–orbit coupling, by second variation with a local stand-in for r²SCAN's exchange–correlation kernel in the spins' response", "program": "dft", "known_error": "On 20 ferromagnetic metals in our tests, given their measured structures and orders, it had the measured easy direction for 15 and the anisotropy constant within a factor of two for 10, but another order can reverse its sign."}, "notes": ["These values belong to the calculated collinear order, which may well not be the real one, and another order would have others.", "The finest k-mesh has 125 points, with 158 empty bands and a smearing of 0.1 eV.", "By its cubic symmetry the crystal has no anisotropy of second order.", "An element's sites are numbered as they come in the structure.", "The remaining notes are on the crystal's structure and ground state.", "Without a U, r²SCAN can turn an insulating oxide or halide with moments into a metal.", "r²SCAN can give a metal moments that are too large, or that the real one lacks, and can choose the wrong order."], "caution": "The crystal's structure or ground state is in some doubt; see the notes after the results.", "values": {"anisotropy_constant_MJ_per_m3": null}, "structure": {"origin_choice": 2, "cell": {"a": 10.438}, "sites": [["Sr", "16c", 0, 0, 0], ["Rh", "16d", 0.5, 0.5, 0.5], ["O", "8a", 0.125, 0.125, 0.125], ["O", "48f", 0.432, 0.125, 0.125]], "relaxed_in": "r²SCAN", "starting_structure": "a calculated one from the Alexandria database"}, "ground_state": {"method": "r²SCAN", "program": "dft", "energy_above_hull_meV_per_atom": 79, "magnetic_order": "ferromagnetic"}, "notes_on_the_results": {"notes": ["None of the figures below is given as a value, since it is an oxide or a halide that comes out as a metal, which is often false and then spoils the anisotropy.", "Spin–orbit coupling is added to the collinear state by second variation. In r²SCAN the spin moments within atomic spheres are Rh 0.82, O1 0.30, O2 0.26 μB. The net spin moment gives μ₀M = 0.33 T.", "Orbital moments within atomic spheres, in second variation, with the spins along a, and positive where parallel to the atom's spin: Rh 0.054; O1 −0.006; O2 0.008 μB.", "The remaining notes are on the crystal's structure and ground state.", "The Rh ions lie on a symmetry axis and, by a rough count from the net moment, may have their d level partly filled. Uniform strains that split it led to no clearly lower state, but no run started from a Jahn–Teller distortion that alternates from ion to ion. So r²SCAN could have missed a gap that needs such a distortion, or an order of the orbitals or charges.", "The ground state leaves out spin–orbit coupling, which is strong on Rh, and can change or remove the moments, and with them the order and any gap."]}, "run_times": {"this_property": ["r²SCAN single point with force-theorem magnetic anisotropy (22 atoms, 5×5×5 k-mesh, spin-polarised): 33 s on 16 vCPUs (Intel Xeon)."]}}